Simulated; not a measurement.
{"formula": "ScCrO3", "space_group": "Pnma", "property": "core-level binding energy in X-ray photoemission", "of": {"line": "Sc 2p3/2"}, "method": {"name": "HSE06 without the valence electrons' spin–orbit coupling, with a core electron taken out of one atom in a supercell of 80 atoms, and the valence electrons relaxed (ΔSCF)", "program": "dft", "known_error": "In our tests without moments, this calculation in HSE06 missed 25 measured lines of B to Ti by 0.45 eV on average, mostly on the low side."}, "notes": ["The spins were started in the crystal's antiferromagnetic order, but without its U.", "Counted from the valence band's top, an energy tells as much of that top as of the atom's charge, and a spectrum that is counted from the Fermi level would lie higher.", "The energies are the calculation's own, with no measured line to set their scale. In the supercell, the DFT code's search for a lower state of the electrons was off. Satellites, vibrations and surfaces are left out.", "The remaining notes are on the crystal's structure and ground state.", "In our tests on oxides, the gap in r²SCAN with a U missed measured ones by 0.5 eV on average, and was about as often too wide as too narrow.", "r²SCAN+U can choose the wrong magnetic order, or give one to a crystal that really has none."], "values": {"binding_energy_from_the_valence_band_top_eV": 398.86, "counted_from": "the valence band's top"}, "structure": {"cell": {"a": 5.359, "b": 7.403, "c": 5.026}, "sites": [["Sc", "4c", 0.0718, 0.25, 0.4748], ["Cr", "4a", 0, 0, 0], ["O", "4c", 0.4395, 0.25, 0.6388], ["O", "8d", 0.1911, 0.5701, 0.6847]], "relaxed_in": "r²SCAN+U (U = 1 eV on Cr)", "starting_structure": "a calculated one from the Materials Project"}, "ground_state": {"method": "r²SCAN+U", "program": "dft", "energy_above_hull_meV_per_atom": 23, "magnetic_order": "antiferromagnetic"}, "notes_on_the_results": {"notes": ["The same calculation in plain r²SCAN gives 402.21 eV. Part of that difference is the core's own, and alike in all of the element's crystals.", "The hole leaves the supercell charged. The DFT code adds 0.38 eV for its periodic images, with the electrons' permittivity of 5.8 to 6.1 that it gives in PBEsol+U."]}, "run_times": {"this_property": ["HSE06 single point (20 atoms, 32 k-points, spin-polarised): 42 s on 16 vCPUs (AMD EPYC).", "PBEsol+U DFPT permittivity and Born charges with their ground state (20 atoms, 96 k-points, further k-points of its own for the field's response, spin-polarised): 54 s on 16 vCPUs (AMD EPYC).", "pydefect, image-charge correction: 2 s on 4 vCPUs (AMD EPYC).", "HSE06 ΔSCF core-level binding energy from a ground state and a core-hole run (80 atoms, 8 k-points, spin-polarised): 35 min on 32 vCPUs (AMD EPYC).", "r²SCAN+U single point (20 atoms, 32 k-points, spin-polarised): 16 s on 4 vCPUs (AMD EPYC).", "r²SCAN single point (20 atoms, 32 k-points, spin-polarised): 13 s on 4 vCPUs (AMD EPYC).", "r²SCAN ΔSCF core-level binding energy from a ground state and a core-hole run (80 atoms, 8 k-points, spin-polarised): 2.0 min on 16 vCPUs (AMD EPYC).", "Together these used 20 vCPU-hours."]}}